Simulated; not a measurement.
{"title": "On bare amorphous HfO₂, one Hf atom takes 1 HCOO", "sort": "removal by an acid", "process": "A model of a step in thermal atomic layer etching. Materials and reagents are varied systematically, so this pair needn't be a known or workable etch.", "surface": "bare amorphous HfO₂. The reacting atom is one of the top Hf atoms, chosen for its low coordination. It starts with 5 O as neighbours.", "notation": "Each energy is that of its equation's right side less the left, so it's negative where energy is released. What isn't in square brackets is a gas.", "series": [{"series": "On oxides, a metal atom takes 1 HCOO", "what_changes": "the surface", "here": "bare amorphous HfO₂"}, {"series": "On bare amorphous HfO₂, one Hf atom takes 1 of an anionic ligand", "what_changes": "the ligand", "here": "HCOO"}, {"series": "On bare amorphous HfO₂, one Hf atom takes one HCOO after another", "what_changes": "their number", "here": 1}], "method": {"slab": "The slab was cut from a glass that the learned potential PET-MAD-S 1.6 quenched from the melt, and that r²SCAN+rVV10 relaxed to zero stress. Its lower part is held, and carries three split water molecules. That potential placed the water, and annealed the slab, and r²SCAN+rVV10 then chose among several forms. For this record DFT relaxed all but the 49 held atoms of the slab's 93 (Hf₂₈H₆O₅₉), in a periodic cell of 11.05 by 10.82 Å at 92° (1.19 nm²) that is 30 Å high.", "dft": "Plane-wave PAW DFT in our DFT code, with a cutoff of 570 eV (around which the plane waves fade out), the Γ point alone, Gaussian smearing of 0.02 eV and a dipole correction. Each gas is one molecule in a box, at the same cutoff. Structures were converged on r²SCAN+rVV10's own forces, to 0.03 eV/Å unless a doubt says otherwise, by our optimiser, in which a learned potential only chooses the next point. Each energy is then a single point with a search for lower electronic states, magnetic ones included. The values in HSE06-D3(BJ), rev-vdW-DF2, RPBE and ωB97M-V are such single points on r²SCAN+rVV10's structures, and not those methods' own minima or saddles. RPBE has no dispersion term, so can put a state that dispersion binds, as it does a large adsorbed molecule, far too high.", "search": "Each changed surface was searched with the potential PET-MAD-S 1.6, learned from r²SCAN without spin, with D3(BJ) added, in 528 relaxations from random starts, short hot dynamics, ligands placed anew, hops of anions and hops of protons. Only forms in which every ligand is whole and bonded to the reacting atom, and no other metal atom has moved by over 1.6 Å, were counted. Those counts include a deeper search, from new starts and with more moves of anions, for the surface with 1 HCOO on its Hf atom and 1 H on its O atoms. Molecules' shapes and spins were searched with the learned potential OrbMol-v2. DFT relaxed the lowest one or few of each, and its own lowest is given. A lower form may exist."}, "known_errors": ["This sort missed our check against whether acetylacetone etches oxide powders continuously, a little or not at all, which tests only an order. Over 9 cases, the energy of an atom's whole removal from one flat face in r²SCAN+rVV10 put 7 of 20 like pairs (35%) in the measured order, where the mark was 75% and chance gives 50%. So these energies alone don't tell which oxides an acid etches. No other acid was tested. Split afterwards, 4 of 6 pairs of one valence were right, but only 3 of the other 14. The likely reason is that these energies lack the entropy of the gas that is used up, and so favour a metal that takes more ligands.", "A search with twice the effort and another seed led DFT to a form of one of the changed surfaces over 0.1 eV lower in 11 of 46 repeated cases (by up to 1.33 eV). Those repeats were made without any deeper search. On halides, slabs with 1.5 to 2.1 times the atoms changed 12 cases' energies by 0.076 eV on average (2.1% of their mean size), and by at most 0.22. VASP, on the same structures and where it found the same total moments, changed 26 cases' energies by 0.035 eV on average (1.3% of their mean size), and by at most 0.18. A finer k-mesh changed 24 cases' energies by 0.007 eV on average (0.2% of their mean size), and by at most 0.08.", "With two or more ligands on the atom, one search alone can miss a far lower form. ", "Molecules and crystals passed our check of the changes between like cases, against measured or tabulated enthalpies, which include the vibrations that these energies lack. r²SCAN+rVV10's mean errors, with their shares of the enthalpies' mean size, were 0.17 eV (5%) for 19 sublimations of halides, 0.10 eV (9%) for 13 gaseous dimers and adducts, 0.31 eV (33%) for 9 gas reactions that each exchange two to four F for Cl (half of it from InF₃ alone) and 0.33 eV (35%) for 4 reactions that form gaseous acetylacetonates. In the first two groups its values mostly lie above the enthalpies. On r²SCAN+rVV10's structures the four shares were 4, 8, 50 and 52% in HSE06-D3(BJ); 11, 10, 39 and 46% in rev-vdW-DF2; 43, 42, 41 and 53% in RPBE; 4, 5, 35 and 24% in ωB97M-V.", "Energies are electronic ones, extrapolated to no smearing, with no zero-point, thermal or entropy terms and no spin–orbit coupling. They hold for this slab and coverage, and the slab's size wasn't varied for this case.", "These are differences between minima. No barrier was calculated, nor any decomposition of the ligands, and each gas is the one written molecule, though some would condense or form larger ones."], "doubts": ["This is one patch of 1.2 nm² of one glass, whose sites differ from each other and from other patches'."], "values": [{"quantity": "energy to take up the last ligand from its acid", "definition": "[the starting surface] + HCOOH → [the surface with 1 HCOO on its Hf atom and 1 H on its O atoms]", "eV": {"r²SCAN+rVV10": -2.89, "HSE06-D3(BJ)": -2.79, "rev-vdW-DF2": -2.49, "RPBE": -1.6, "ωB97M-V": -2.93}, "agreement": "The 4 methods with dispersion agree on the sign, and span 0.44 eV, or 15% of r²SCAN+rVV10's value. RPBE, without dispersion, has the same sign as r²SCAN+rVV10."}], "states": {"about": "All of these are r²SCAN+rVV10's, unless a key names another method. An atom's number is its place in the cell, and a bonded neighbour is any atom within about 1.3 times the sum of the covalent radii. A slab's gap and edges are those of the whole thin slab at its k-points, surface states and underside included, so they aren't the material's own. The dipole is the whole cell's, and is positive where its positive end is on top. Numbers differ from state to state. Positions are those of the reacting atom, its ligands and their bonded neighbours, or of the atoms around a vacancy, with the vacuum along +z.", "each": [{"state": "the starting surface", "formula": "Hf₂₈H₆O₅₉", "bonded_neighbours_Å": {"Hf84": "O68 2.01, O83 2.01, O54 2.02, O81 2.06, O78 2.22"}, "bonds_that_tie_it_to_the_surface_Å": {"Hf84": [2.01, 2.01, 2.02, 2.06, 2.22]}, "bader_charges_e": {"Hf84": 2.67}, "gap_eV": {"r²SCAN+rVV10": 4.29, "HSE06-D3(BJ)": 5.35}, "band_edges_from_the_vacuum_eV": {"r²SCAN+rVV10": {"highest_filled": -7.09, "lowest_empty": -2.8}, "HSE06-D3(BJ)": {"highest_filled": -7.79, "lowest_empty": -2.43}}, "dipole_e_Å": -0.37, "positions_Å": "O54 0.50 6.81 13.90; O68 3.05 8.14 14.26; O78 0.85 4.96 15.83; O81 3.36 5.31 15.56; O83 0.99 8.44 15.93; Hf84 1.97 6.80 15.29"}, {"state": "the surface with 1 HCOO on its Hf atom and 1 H on its O atoms", "formula": "Hf₂₈CH₈O₆₁", "other_starts_relaxed_by_dft_lie_higher_by_eV": [0.07, 0.1, 0.1], "bonded_neighbours_Å": {"Hf84": "O81 2.02, O68 2.03, O95 2.08, O54 2.14, O83 2.15, O78 2.21", "H94": "O82 0.96"}, "bonds_that_tie_it_to_the_surface_Å": {"Hf84": [2.02, 2.03, 2.14, 2.15, 2.21]}, "ligands'_bonds_to_metal_atoms_Å": ["HCOO: O95–Hf84 2.08, O97–Hf55 2.26"], "rise_from_its_starting_place_Å": 0.11, "bader_charges_e": {"Hf84": 2.73, "O95": -1.28, "O97": -1.26, "sum over the ligands": -0.73}, "gap_eV": {"r²SCAN+rVV10": 4.39, "HSE06-D3(BJ)": 5.49}, "band_edges_from_the_vacuum_eV": {"r²SCAN+rVV10": {"highest_filled": -6.62, "lowest_empty": -2.22}, "HSE06-D3(BJ)": {"highest_filled": -7.31, "lowest_empty": -1.82}}, "dipole_e_Å": -0.03, "positions_Å": "O54 0.51 6.82 13.94; Hf55 4.97 4.32 15.93; O68 3.08 8.14 14.25; O78 0.99 4.91 15.83; O81 3.45 5.33 15.09; O82 3.14 10.60 16.67; O83 1.04 8.62 15.82; Hf84 2.08 6.79 15.40; H94 2.62 10.47 17.47; O95 2.72 6.96 17.38; C96 3.50 6.29 18.13; O97 4.22 5.35 17.80; H98 3.50 6.60 19.18"}, {"state": "HCOOH", "formula": "CH₂O₂", "bonded_neighbours_Å": {"H1": "O2 0.97"}, "bader_charges_e": {"H1": 0.59, "O4": -1.21}}]}, "run_times": ["r²SCAN+rVV10 relaxation in our DFT code, with the learned potential PET-MAD choosing the steps, 5 runs (93 to 98 atoms): 36 to 49 s each on 16 vCPUs (AMD EPYC).", "r²SCAN+rVV10 single point in our DFT code, with a search for lower electronic states, 5 runs (93 to 98 atoms): 98 to 179 s each on 16 vCPUs (AMD EPYC).", "search for low forms with the learned potential PET-MAD and D3(BJ), 4 runs (96 to 98 atoms): 1,620 to 2,325 s each on 16 vCPUs (AMD EPYC, Intel Xeon).", "search for low forms with the learned potential PET-MAD and D3(BJ) (93 atoms): 1,671 s on 32 vCPUs (AMD EPYC).", "rev-vdW-DF2 single point in our DFT code, with a search for lower electronic states, 2 runs (93 to 98 atoms): 45 to 75 s each on 16 vCPUs (AMD EPYC).", "RPBE single point in our DFT code, with a search for lower electronic states, 2 runs (93 to 98 atoms): 38 to 52 s each on 16 vCPUs (AMD EPYC).", "HSE06-D3(BJ) single point in our DFT code, with a search for lower electronic states (93 atoms): 17 s on one H200.", "ωB97M-V single point in our DFT code, with a search for lower electronic states (93 atoms): 49 s on one H200.", "HSE06-D3(BJ) single point in our DFT code, with a search for lower electronic states (98 atoms): 21 s on one H100.", "ωB97M-V single point in our DFT code, with a search for lower electronic states (98 atoms): 49 s on one H100.", "search for a molecule's low forms with the learned potential OrbMol-v2 (5 atoms): 11 s on 8 vCPUs (AMD EPYC).", "r²SCAN+rVV10 relaxation of a molecule in our DFT code, with the learned potential OrbMol-v2 choosing the steps (5 atoms): 16 s on 16 vCPUs (AMD EPYC).", "r²SCAN+rVV10 single point of a molecule in our DFT code, with a search for lower electronic states (5 atoms): 40 s on 8 vCPUs (AMD EPYC).", "rev-vdW-DF2 single point of a molecule in our DFT code, with a search for lower electronic states (5 atoms): 21 s on 8 vCPUs (AMD EPYC).", "RPBE single point of a molecule in our DFT code, with a search for lower electronic states (5 atoms): 13 s on 8 vCPUs (AMD EPYC).", "HSE06-D3(BJ) single point of a molecule in our DFT code, with a search for lower electronic states (5 atoms): 28 s on 8 vCPUs (AMD EPYC).", "ωB97M-V single point of a molecule in our DFT code, with a search for lower electronic states (5 atoms): 72 s on 8 vCPUs (AMD EPYC)."]}